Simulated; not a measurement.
{"what": "Modifying a surface, as before an etch: OH replaced by Cl, on hydroxylated monoclinic ZrO₂(-111), with 4.5 bridging OH per nm²", "coverage": "1 exchange in the cell, which is 0.8 per nm², or 1/3 for each (1×1) cell of the unreconstructed face", "series": "The coverage changes, through 1, 2, 4 and 6 in the cell.", "method": "Plane-wave PAW DFT in our DFT code, with a smooth cutoff centred on 570 eV, a Γ-centred 2×2 mesh, a dipole correction, and Gaussian smearing of 0.02 eV, extrapolated to zero. Slabs and gases were relaxed in r²SCAN+rVV10. RPBE, rev-vdW-DF2 and HSE06 are single points on the r²SCAN+rVV10 structures and lattice, and of those only rev-vdW-DF2 has dispersion. The cell keeps the untreated lattice, so a modified layer can be strained. Energies have no zero-point, thermal or spin–orbit terms, and none is a barrier. Each slab's energy had a search for lower electronic states, spin-polarised ones included (a lighter one in HSE06). Each gas is the lowest of a few shapes, in each functional's own lowest spin, which needn't be the measured ground state.", "starting_surface": "Zr₃₆H₁₂O₇₈, over 133.1 Å². The slab was cut from the bulk crystal, with 3 trilayers, of which the lowest is held. Water was split on it, at places that were sought with the learned potential PET-MAD and ranked in r²SCAN+rVV10. Its back has the same ending, which is held too. Every OH bridges two Zr, whereas half of those on the like face of HfO₂ are terminal, so the two differ in their sites as well as their cation.", "search": "Basin hopping with short anneals, on the learned potentials PET-MAD-XS and PET-MAD-S (1.6), which have no spin, tried 4,892 structures, with the added atoms on the surface, in its bonds and beneath it. The lowest structures on like materials and with other added elements were also tried here, first on a learned potential. The surface's own atoms could move, but none was added or lost beyond the exchange, which fixes only the net composition. A structure didn't count if a molecule had come off (but for a hydride that hydrogen bonds hold), if two like added atoms had bonded, if one lay among the held atoms, or if it stood over 6 Å above the starting top. DFT calculated 16 of them and relaxed 16, with PET-MAD-S choosing the optimiser's steps. The lowest in this cell needn't be the real surface's form, nor one that it can reach.", "known_errors": "This surface's values haven't been checked against measurements. On elemental metals, r²SCAN+rVV10 overbound 14 measured adatoms by a mean 12% of their bonds (0.41 eV), and RPBE erred by 5%. Against nine measured enthalpies of reactions among main-group gases, the bare electronic energies were off by a mean 2% (0.16 eV) in r²SCAN+rVV10, 8% in RPBE, 5% in rev-vdW-DF2 and 2% in HSE06. Against four of tungsten's fluorides, which also lack spin–orbit coupling, r²SCAN+rVV10 overbound by a mean 7% (0.9 eV). Removal energies haven't been checked against measurements, and aren't etch rates. They can jump by several eV between coverages, with how well the hole heals. Of about 1,600 whose remaining atoms another calculation also reached, a fifth were over 10% lower with the rest in its lowest known form. RPBE's removal energies can be far below the others'. In one test each on Si, TiN and HfO₂, relaxing the slabs in RPBE at its own volume raised them by 1, 5 and 19% (up to 0.65 eV), which closed under a fifth of that difference. A second search, twice as hard and from another seed, ended over 0.05 eV a cell above or below the first in 3 of 78 plain overlayers, and in 33 of 76 rebuilt layers. Those 33 differed by a median 3% of the mean reaction energy (0.04 eV), and four by over 10%. On the same structures and one k-point, VASP differed from our DFT code by a mean 0.7% in both 173 reaction energies (0.01 eV) and 100 removal energies (0.03 eV).", "lowest_structure_in_r²SCAN+rVV10": "The added atoms lie on the surface, and break none of its back bonds.", "reaction_energies_eV (negative is downhill)": [{"reaction": "OH(surface) + HCl(g) → Cl(surface) + H₂O(g)", "mean_from_the_starting_surface": {"r²SCAN+rVV10": -0.64, "RPBE": -0.55, "rev-vdW-DF2": -0.58, "HSE06": -0.65}, "methods_on_its_sign": "they agree"}, {"reaction": "OH(surface) + 1/2 Cl₂(g) → Cl(surface) + 1/2 O₂(g) + 1/2 H₂(g)", "mean_from_the_starting_surface": {"r²SCAN+rVV10": 0.89, "RPBE": 0.91, "rev-vdW-DF2": 0.99, "HSE06": 0.99}, "methods_on_its_sign": "they agree"}], "the_modified_layer": {"about": "All in r²SCAN+rVV10, as means over each group. For the surface's own atoms, two numbers are the values before and after the modification. Bonds are judged by distance. A back bond joins two of the starting surface's atoms, other than H and terminal groups, and counts as broken once it's 25% longer or another atom has gone into it. ICOHP (more negative for a stronger covalent bond, and not a bond energy) and the bond order ICOBI come from our DFT code's own, still provisional projection, and compare only between bonds of the same elements. Bader's charges are left out where their basins are in doubt. Löwdin's depend on the projection, and show only trends.", "added_atoms": [{"atoms": "1 Cl, bonded to 1 Zr", "height_over_those_Å": 2.28, "Bader_charge_e": -0.75, "Löwdin_charge_e": -0.47, "Cl–Zr": {"length_Å": 2.606, "ICOHP_eV": -3.18, "ICOBI": 0.51}}], "lowest_and_highest_added_atom_over_the_starting_top_Å": [0.13, 0.13], "mean_distance_to_the_nearest_like_added_atom_Å": {"Cl": 11.97}, "the_surface's_atoms": [{"atoms": "1 Zr, bonded to 1 Cl of the added atoms", "rise_Å": -0.04, "Bader_charge_e": [2.67, 2.64], "change_of_Löwdin_charge_e": -0.07, "back_bonds_an_atom": {"before": 7.0, "kept": 6.0, "lost_in_the_exchange": 1.0}, "kept_back_bonds": {"to": "O", "length_Å": [2.177, 2.163], "ICOHP_eV": [-3.87, -4.0], "ICOBI": [0.515, 0.532]}}], "broken_back_bonds_in_the_cell": 0}, "levels_eV": {"about": "The edges are the highest filled and lowest empty levels on the mesh, from the vacuum over the top face. The whole slab's are often states of its untreated back, so the upper half's take only levels with a third or more of their weight above about the starting slab's middle, and can jump by 1 eV or more as a level crosses that share. They are a thin slab's, which may be surface states, and aren't the bulk's ionisation energy or electron affinity.", "edges": {"r²SCAN+rVV10": {"before": {"whole_slab": [-6.5, -2.13], "upper_half": [-6.5, -2.13]}, "after": {"whole_slab": [-6.76, -2.44], "upper_half": [-6.76, -2.44]}}, "HSE06": {"before": {"whole_slab": [-7.2, -1.72], "upper_half": [-7.2, -1.72]}, "after": {"whole_slab": [-7.41, -2.04], "upper_half": [-7.41, -2.04]}}}, "rise_of_the_vacuum_level_over_the_held_atoms'_potential": {"r²SCAN+rVV10": 0.31, "RPBE": 0.31, "rev-vdW-DF2": 0.29, "HSE06": 0.31}}, "other_structures": {"others_that_r²SCAN+rVV10_relaxed_to_within_0.01_to_0.2_eV_a_cell": 7, "some_with_other_sites_or_bonds (which needn't be the next lowest)": [{"r²SCAN+rVV10_energy_above_this_one_eV_a_cell": 0.06, "added_atoms": "1 Cl bonded to 1 Zr. Broken bonds of the surface's own: 1. New ones: 1."}]}, "structure": {"about": "Relaxed in r²SCAN+rVV10, in Cartesian Å, and without its 79 deepest atoms.", "cell": [[11.97, 0.0, 0.0], [-4.981, 11.115, 0.0], [0.0, 0.0, 30.0]], "added": ["Cl -3.22 10.70 12.56"], "others": ["H 0.33 1.95 12.45", "H 8.24 3.92 12.44", "H 2.52 7.60 12.43", "H 7.22 6.89 12.32", "H 1.61 10.57 12.30", "O 8.69 3.17 12.02", "O 2.97 6.86 12.01", "O 6.72 6.30 11.76", "O 1.09 9.97 11.75", "O 0.38 2.59 11.74", "O 3.99 9.18 11.11", "O -2.33 5.52 11.11", "O 3.39 1.74 11.07", "O -1.52 9.01 10.90", "O 5.89 1.50 10.86", "O 0.16 5.24 10.83", "O 6.48 8.91 10.80", "O 4.19 5.23 10.80", "O 9.85 1.53 10.79", "Zr 4.96 7.25 10.78", "Zr -1.33 3.59 10.78", "Zr -0.58 10.98 10.72", "Zr -1.07 7.03 10.39", "Zr 4.62 3.28 10.38", "Zr 5.26 10.69 10.34", "Zr 2.10 5.79 10.34", "Zr 7.80 2.10 10.32", "Zr -3.59 9.49 10.29", "O 6.61 3.90 10.26", "O 0.92 7.62 10.23", "Zr 1.53 1.78 10.07", "O 0.23 0.18 10.04", "Zr 7.85 5.50 10.03", "Zr 2.23 9.19 10.02", "O 2.45 3.75 9.70", "O 8.10 0.06 9.68", "O -3.20 7.49 9.68", "O -2.31 11.05 9.45", "O 9.01 3.68 9.39", "O 3.34 7.37 9.39", "O -0.20 2.90 9.20", "O 6.10 6.55 9.19", "O 0.47 10.29 9.17", "O -1.12 6.60 8.45", "O 4.55 2.89 8.44"]}, "run_times": ["r²SCAN+rVV10 relaxation of the starting surface in our DFT code, with other functionals' single points (126 atoms): 609 s on 16 vCPUs (AMD EPYC).", "r²SCAN+rVV10 relaxations of a gas in our DFT code, with other functionals' single points, 5 runs (2 to 3 atoms): 29 to 800 s each on 8 vCPUs (AMD EPYC).", "r²SCAN+rVV10 relaxations with the treatment undone, in our DFT code (126 atoms): 436 s on 16 vCPUs (AMD EPYC).", "HSE06 single points in our DFT code, from r²SCAN+rVV10's states (126 atoms): 54 s on one H200.", "basin hopping on the learned potentials PET-MAD-XS and PET-MAD-S (1.6), 2 runs (125 atoms): 1,532 to 1,587 s each on 16 vCPUs (AMD EPYC, Intel Xeon).", "r²SCAN+rVV10 relaxations of a coverage's candidates in our DFT code, with other functionals' single points (125 atoms): 2,918 s on 16 vCPUs (AMD EPYC).", "relaxations with a learned potential, and not DFT, 2 runs (125 atoms): 2 s each on one shared H100.", "a look for atoms to remove, on the learned potential PET-MAD-S (1.6): 1 s on 16 vCPUs (AMD EPYC).", "HSE06 single points in our DFT code, from r²SCAN+rVV10's states (125 atoms): 58 s on one H100."]}